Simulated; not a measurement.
{"formula": "Y2MnFeSi2", "space_group": "P-4m2", "property": "orbital make-up of the electronic states", "method": {"name": "r²SCAN, with Löwdin's projections of the states", "program": "our DFT code", "known_error": "In our tests on 61 crystals, our DFT code and VASP agreed within 0.05 eV on a centre and 1 point on a share nine times in ten, but another choice of orbitals often changes a share by 10 to 60% of itself, and typically moves a centre by 0.1 eV, or by 0.3 for an early metal's d and 0.7 for a metal's p."}, "notes": ["Our DFT code projects the states on free atoms' orbitals, made orthogonal by Löwdin's method, and our own script averages over energy, so counts and shares are approximate.", "A shell's centre is the mean energy of the middle 80% of its filled states, over all its element's atoms, and its marks are the means around their 10% and 90% points. Its count includes its share of the bonds, so a formally empty shell has one too.", "Energies are from the Fermi level, and states are counted down to −12 eV, or −17 for Y 4d and Si 3p. A shell may have gaps between its marks, so its centre is a mean and needn't be a level. Weight in a distant band can pull a mark far out, and the centre too.", "Densities of states are of both spins, and are converged to about 5%, except beside narrow peaks and in dips. Those at the Fermi level are averaged over about 0.1 eV, so beside a steep edge they take in its tail.", "The rest of the states lies in shells that aren't named, such as most elements' outer s, or in no orbital, as between the atoms. Most metals' empty p shells aren't projected on, so their neighbours' counts and shares take in part of that weight.", "The d shell of Y is wide enough to take in part of the neighbours' states, so its weight in the filled states and at the Fermi level can be too high.", "The remaining notes are on the crystal's structure and ground state.", "r²SCAN puts the magnetic metals Cr, Fe and Co too low in energy beside many of their compounds, so one that has been made can seem unstable, most of all where that element is among its competing phases.", "r²SCAN can give a metal moments that are too large, or that the real one lacks, and can choose the wrong order."], "caution": "The crystal's structure or ground state is in some doubt; see the notes after the results.", "values": {"filled_shells": {"Y 4d": {"electrons_per_atom": 2.2, "centre_eV": -2.1, "lower_mark_eV": -6.4, "upper_mark_eV": -0.2}, "Mn 3d": {"electrons_per_atom": 5.7, "centre_eV": -2.87, "lower_mark_eV": -4.4, "upper_mark_eV": -1.0}, "Fe 3d": {"electrons_per_atom": 6.7, "centre_eV": -2.6, "lower_mark_eV": -4.2, "upper_mark_eV": -0.6}, "Si 3p": {"electrons_per_atom": 3.3, "centre_eV": -2.81, "lower_mark_eV": -4.7, "upper_mark_eV": -1.0}}, "states_at_the_fermi_level_per_eV_per_atom": 0.59, "mean_states_per_eV_per_atom_in_ranges_from_the_fermi_level": {"−1.5 to 0 eV": 0.71, "−0.3 to 0 eV": 0.63, "0 to 0.3 eV": 0.51, "0 to 1.5 eV": 0.74}, "shares_at_the_fermi_level_percent": {"Y 4d": 47, "Fe 3d": 19, "Mn 3d": 14, "Si 3p": 9, "the rest": 12}, "states_at_the_fermi_level_per_eV_per_atom_of_its_element": {"Y 4d": 0.83, "Mn 3d": 0.5, "Fe 3d": 0.67, "Si 3p": 0.16}}, "structure": {"cell": {"a": 3.989, "c": 7.05}, "sites": [["Y", "2g", 0, 0.5, 0.3352], ["Mn", "1a", 0, 0, 0], ["Fe", "1b", 0.5, 0.5, 0], ["Si", "2g", 0, 0.5, 0.7854]], "relaxed_in": "r²SCAN", "starting_structure": "a calculated one from the Open Quantum Materials Database"}, "ground_state": {"method": "r²SCAN", "program": "our DFT code", "energy_above_hull_meV_per_atom": 58, "magnetic_order": "antiferromagnetic", "kind_of_order_is_decided_in_this_method": false}, "notes_on_the_results": {"notes": ["Within 1.5 eV of the Fermi level the density of states, per eV and atom and averaged over about 0.1 eV, is highest (0.97) at +0.95 eV. Within 1.5 eV of the Fermi level it is lowest (0.40) at +0.25 eV.", "The remaining notes are on the crystal's structure and ground state.", "The magnetic order is undecided, since the lowest states are too close to rank with confidence.", "In its magnetic order, a distortion strains the crystal by up to 0.9% and shifts atoms by up to 0.02 Å, which is averaged out in the structure that is given."]}, "run_times": {"this_property": ["Our DFT code, r²SCAN single point with density of states (12 atoms, 225 k-points, 1,700-point k-mesh for the density of states, spin-polarised): 4.1 min on 16 vCPUs (AMD EPYC)."]}}